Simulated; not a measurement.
{"formula": "C16H12FNO2S", "space_group": "P-1", "property": "spin–orbit splittings at the band edges", "method": {"name": "r²SCAN with spin–orbit coupling", "program": "dft", "known_error": "In our tests on 11 semiconductors with no atom heavier than tellurium, r²SCAN's split-off energies were typically 5% under the measured ones (in Carrier and Wei, arXiv:cond-mat/0403409), while its gaps are usually too narrow, and its spin splittings have had only one test against measurement (Sakano et al., arXiv:1205.3005)."}, "notes": ["The bands, and so the gap, were made self-consistent with spin–orbit coupling, with no atom moved.", "The crystal has an inversion, which with time reversal keeps every level twofold, so no band's spins are split.", "Coordinates of k are in the reciprocal axes of the conventional cell.", "The remaining notes are on the crystal's structure and ground state.", "In a crystal of molecules, the gap in r²SCAN+rVV10 was typically 35 to 45% narrower than by G₀W₀ in our tests."], "structure": {"cell": {"a": 6.202, "b": 7.443, "c": 14.85, "alpha": 95.99, "beta": 100.02, "gamma": 105.55}, "sites": [["C", "2i", 0.0056, 0.3412, 0.186], ["C", "2i", 0.0188, 0.7701, 0.5724], ["C", "2i", 0.0134, 0.2087, 0.1023], ["C", "2i", 0.0823, 0.0432, 0.1145], ["C", "2i", 0.0736, 0.307, 0.2824], ["C", "2i", 0.0873, 0.7466, 0.6632], ["C", "2i", 0.1605, 0.2737, 0.631], ["C", "2i", 0.2128, 0.7847, 0.8748], ["C", "2i", 0.2119, 0.2583, 0.4672], ["C", "2i", 0.2333, 0.2588, 0.7231], ["C", "2i", 0.2848, 0.2375, 0.5645], ["C", "2i", 0.3042, 0.3356, 0.321], ["C", "2i", 0.372, 0.3111, 0.4117], ["C", "2i", 0.4326, 0.2089, 0.751], ["C", "2i", 0.444, 0.8301, 0.3145], ["C", "2i", 0.4825, 0.184, 0.5934], ["H", "2i", 0.0541, 0.4874, 0.1746], ["H", "2i", 0.0616, 0.2741, 0.044], ["H", "2i", 0.0092, 0.3191, 0.6111], ["H", "2i", 0.1475, 0.8167, 0.5323], ["H", "2i", 0.1355, 0.2872, 0.7739], ["H", "2i", 0.2679, 0.7715, 0.6919], ["H", "2i", 0.3136, 0.9052, 0.8502], ["H", "2i", 0.2912, 0.8729, 0.2936], ["H", "2i", 0.4321, 0.3828, 0.2805], ["H", "2i", 0.4214, 0.8491, 0.4571], ["H", "2i", 0.447, 0.6594, 0.5592], ["H", "2i", 0.4934, 0.2025, 0.8232], ["O", "2i", 0.2394, 0.5269, 0.9786], ["O", "2i", 0.4366, 0.1777, 0.9878], ["N", "2i", 0.1443, 0.9118, 0.1239], ["S", "2i", 0.3804, 0.6846, 0.9491], ["F", "2i", 0.4948, 0.6004, 0.8739]], "relaxed_in": "r²SCAN+rVV10", "starting_structure": "a measured one from the Crystallography Open Database"}, "values": {"r²SCAN_gap_without_the_coupling_eV": 3.52, "r²SCAN_gap_with_the_coupling_eV": 3.52, "valence_top_at": "zone-boundary point k = (0.5, −0.5, 0)", "conduction_bottom_at": "zone-boundary point k = (0, 0.5, −0.5)", "valence_spin_splitting_meV": 0, "valence_spin_splitting_coefficient_α_eV_Å": 0, "conduction_spin_splitting_meV": 0, "conduction_spin_splitting_coefficient_α_eV_Å": 0}, "ground_state": {"method": "r²SCAN+rVV10", "program": "dft", "energy_above_hull_meV_per_atom": 281, "magnetic_order": "none"}, "notes_on_the_results": {"notes": ["Without the coupling, neither edge is a threefold level that lies clear of the other bands, so no split-off energy is given.", "The remaining notes are on the crystal's structure and ground state.", "Its volume ends 8% smaller than in the measured structure from which it began. The calculation leaves out thermal and zero-point expansion."]}, "run_times": {"this_property": ["r²SCAN single point, 2 runs (66 atoms): 13 s (16 k-points) and 32 s (72 k-points) on 16 vCPUs (Intel Xeon).", "r²SCAN single point with band energies, 2 runs (66 atoms, 16 k-points): 41 s (bands at 60 k-points) and 56 s (bands at 71 k-points) on 16 vCPUs (Intel Xeon).", "r²SCAN+SOC single point with band energies (66 atoms, 16 k-points, with a search for the band edges over many further k-points): 49 s on 16 vCPUs (Intel Xeon).", "Together these used 51 vCPU-minutes."]}}